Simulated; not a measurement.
{"formula": "Hg2SnSiAs4", "space_group": "I-4", "property": "relaxed structure and formation energy", "method": {"name": "r²SCAN+rVV10", "program": "our DFT code", "known_error": "On compounds with a large volume per atom in our tests, it missed measured formation enthalpies by 0.06 eV per atom and volumes by 1.7% on average. Its competing phases and elements may have used any of our builds. Put on one zero, their energies agreed within 0.13 meV per atom in nine of ten, but about one magnetic run in fifty ended in another state."}, "notes": ["A learned potential took the relaxation's first steps, and DFT finished it. No distortion of lower symmetry was looked for, except any that an order of spins or orbitals brings, so the crystal may be unstable against one.", "The values with spin–orbit coupling rest on a further run, with no atom moved. All the others leave it out. In our tests on six compounds, our DFT code and VASP differed by 0.01 eV per atom on average in the coupling's effect on the formation energy.", "The hull is built from a list of measured and predicted phases of these elements, in the same method. Most of those were relaxed by a learned potential and then loosely by DFT, which in a few left the potential's cell as it was.", "A label such as Hg1 counts that element's sites, in the structure's order.", "Our list of phases has no other structure of this formula, so none was compared."], "caution": "Some of these results are doubtful; see the notes after them.", "values": {"formation_energy_eV_per_atom": -0.035, "energy_above_hull_meV_per_atom": 31, "cohesive_energy_eV_per_atom": 2.79, "band_gap_eV": 0.0, "states_at_fermi_level_per_eV_per_atom": 0.002, "unenhanced_sommerfeld_coefficient_mJ_per_K2_per_mol_of_atoms": 0.005, "density_g_per_cm3": 6.8, "volume_Å3_per_atom": 25.88, "magnetic_order": "none", "formation_energy_with_spin_orbit_eV_per_atom": -0.049, "band_gap_with_spin_orbit_eV": 0.0, "states_at_fermi_level_with_spin_orbit_per_eV_per_atom": 0.002, "dimensions_of_bonding": 3, "is_polar": false, "nearest_neighbours_Å": {"Si–As": 2.37, "Sn–As": 2.62, "Hg–As": 2.63}, "neighbours": {"Hg1": "4 As at 2.63 Å [HgAs₄ tetrahedron]", "Hg2": "4 As at 2.66 Å [HgAs₄ tetrahedron, angles 105 to 119°]", "Sn": "4 As at 2.62 Å [SnAs₄ tetrahedron]", "Si": "4 As at 2.37 Å [SiAs₄ tetrahedron]", "As": "1 Si at 2.37 Å, 1 Sn at 2.62 Å and 2 Hg at 2.63 and 2.66 Å"}, "lowest_mixture_of_other_formulas": [{"formula": "SiAs2", "space_group": "Pbam", "share_of_atoms": 0.375, "formation_energy_eV_per_atom": -0.104, "structure_is_from": "the Materials Project"}, {"formula": "SnAs3", "space_group": "R-3m", "share_of_atoms": 0.25, "formation_energy_eV_per_atom": -0.059, "structure_is_by_analogy": true}, {"formula": "Hg", "share_of_atoms": 0.25}, {"formula": "SnAs", "space_group": "I4mm", "share_of_atoms": 0.125, "formation_energy_eV_per_atom": -0.094, "structure_is_by_analogy": true}], "energy_above_that_mixture_meV_per_atom": 31}, "structure": {"cell": {"a": 5.995, "c": 11.52}, "sites": [["Hg", "2a", 0, 0, 0], ["Hg", "2c", 0, 0.5, 0.25], ["Sn", "2b", 0, 0, 0.5], ["Si", "2d", 0, 0.5, 0.75], ["As", "8g", 0.2289, 0.2697, 0.6332]], "relaxed_in": "r²SCAN+rVV10", "before_relaxation": {"source": "a calculated one from the Open Quantum Materials Database", "space_group": "I-4", "cell": {"a": 6.117, "c": 11.654}, "sites": [["Hg", "2a", 0, 0, 0], ["Hg", "2c", 0, 0.5, 0.25], ["Sn", "2b", 0, 0, 0.5], ["Si", "2d", 0, 0.5, 0.75], ["As", "8g", 0.2285, 0.2699, 0.6336]]}}, "notes_on_the_results": {"notes": ["The states at the Fermi level are averaged over about 0.1 eV. The mesh of k-points doesn't resolve so few, so they and the Sommerfeld coefficient are only rough.", "Through its 4 As, each Hg shares corners with 4 Hg (Hg–As–Hg 104°), 4 Sn and 4 Si. Through its 4 As, Sn shares corners with 8 Hg and 4 Si. Through its 4 As, Si shares corners with 8 Hg and 4 Sn.", "The formation energy is relative to solid Hg, grey Sn, diamond Si and grey As.", "No moments survive from a start with parallel spins.", "Any gap is under 0.05 eV, as the valence and conduction bands touch or nearly do. They are at most 0.02 eV apart.", "With spin–orbit coupling any gap is at most 0.03 eV.", "Its bands, in r²SCAN+rVV10, touch or overlap only slightly, and that functional can close a real gap."]}, "run_times": {"relaxation_and_ground_state": ["The learned potential PET-MAD, first guess at the structure, which DFT may not use (8 atoms): 12 s on 4 vCPUs (AMD EPYC).", "Our DFT code, r²SCAN+rVV10 single point, 4 runs (8 atoms): from 9 s (144 k-points, light settings) to 16 s (256 k-points) on 4 vCPUs (AMD EPYC), summing to 53 s.", "Our DFT code, r²SCAN+rVV10 single point (8 atoms, 432 k-points): 9 s on 16 vCPUs (AMD EPYC).", "Our DFT code, r²SCAN+rVV10 relaxation (8 atoms, 5×5×5 k-mesh, 5 steps): 8 s on 16 vCPUs (AMD EPYC).", "Our DFT code, r²SCAN+rVV10 single point with band energies, 2 runs (8 atoms, 128 k-points): 9 s (bands at 98 k-points) and 24 s (bands at 544 k-points) on 16 vCPUs (AMD EPYC).", "Our DFT code, r²SCAN+rVV10 single point with band energies, 3 runs (8 atoms, 128 k-points): from 15 s (bands at 18 k-points) to 15 s (bands at 15 k-points) on 4 vCPUs (AMD EPYC), summing to 45 s.", "Our DFT code, r²SCAN+rVV10 single point with density of states (8 atoms, 5×5×5 k-mesh, 10×10×10 k-mesh for the density of states): 16 s on 16 vCPUs (AMD EPYC).", "Our DFT code, r²SCAN+rVV10+SOC single point with density of states (8 atoms, 5×5×5 k-mesh, 10×10×10 k-mesh for the density of states): 73 s on 16 vCPUs (AMD EPYC).", "Our DFT code, r²SCAN+rVV10+SOC single point with band energies (8 atoms, 5×5×5 k-mesh, bands at 10 k-points): 18 s on 16 vCPUs (AMD EPYC).", "Together these used 49 vCPU-minutes."]}}